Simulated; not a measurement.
{"kind": "a ferroelectric domain wall in a random alloy", "material": "Ga₀.₇₅₀In₀.₂₅₀N", "phase": "wurtzite (P6₃mc), whose non-polar parent has flat hexagonal layers. That phase is assumed, and needn't be the stable one, nor switch in practice", "condition": "on its own relaxed lattice", "wall": "180° wall on (10-10), the zigzag inversion boundary IDB*", "method": "Plane-wave PAW DFT at 0 K, with no applied field and no zero-point energy, in the DFT code, whose builds are named with the runs below. The main method is r²SCAN+rVV10, on whose forces the structures were relaxed. The periodic cell has 216 sites and two walls, and is 25 Å long. It holds one random arrangement (number 1), with the guests spread evenly over the planes, and its lattice is the single domain's, relaxed in the host's shape. The wall's energy is the mean of four walls, from two cells in which the domains have changed places, so that the alloy's local preference for either domain cancels. One wall was then put at four places, 2.8 Å apart, which climbing elastic bands join, with the wall held flat, so that all the rows of atoms in one plane reverse together. A wall that moves row by row meets lower barriers. The learned potential PET-MAD proposed starts and steps. It relaxed 6 shaken copies of each single domain, 11 of each place of the wall and several starting paths for each band, and DFT tried the lowest. A copy of a single domain in which a row had reversed wasn't counted, though in a rich alloy one can be lower. The values in r²SCAN, PBEsol, LDA and HSE06 are single points on the main method's structures, stretched as each one's lattice of the pure host is, which tend to agree better than separate relaxations would. In a rich alloy the pure host's stretch leaves the other methods under stress. The DFT code's energies are on a shifted 2×2×1 k-mesh, at a cutoff of 540 eV (510 in HSE06). Its search for lower electronic states was on for each of those points, which were closed shells, without spin.", "numerical_checks": "One arrangement in a small cell is only a sample. Along one series of AlScN the wall's energy strayed from a smooth trend by up to about 20%. Barriers hold only for the cell that is named, since in AlN eight lone defects' effects on one changed by 100% of their mean size, on average, in a cell of twice the area.", "series": ["The 180° wall on (10-10), the zigzag inversion boundary IDB*, in GaN alloyed with In, in arrangement 1, changing the share of its Ga that is replaced", "The 180° wall on (10-10), the zigzag inversion boundary IDB*, in GaN with about 25% of its Ga replaced, in arrangement 1, changing the guests"], "lab_check": "No measured barrier or binding energy was found, nor any directly measured wall energy, so those are unchecked. The main method met five of six marks on walls' structure and gap, which were set beforehand. At GaN's (10-10) wall one domain's Ga layers lie 7.5 pm along c from the other's N layers, against a measured 8 ± 1 (7% less), and the wall expands by 4.7 pm, against 0 ± 4, which is the miss (1.7% of the planes' spacing; Labat et al., doi:10.1021/acsnano.5b03857). That plane is lower than (11-20), as is seen. The gap there is unchanged within 0.4%, where luminescence suggests a fall of 0.55% (arXiv:1607.04036). That met its mark only barely, so small changes of a gap shouldn't be trusted. In GaN with 31% Sc, the steps between facing columns are 2% larger for the metals, and 15% smaller for N, than those imaged in a film that its authors modelled at that share (arXiv:2312.08645).", "wall_energy_mJ_per_m2": {"r²SCAN+rVV10": 290, "r²SCAN": 272, "PBEsol": 269, "LDA": 295, "HSE06": 262}, "mean_barrier_of_the_three_steps_in_both_directions_mJ_per_m2": {"r²SCAN+rVV10": 520, "r²SCAN": 514, "PBEsol": 496, "LDA": 529, "HSE06": 517}, "agreement": "The methods agree on the sign of the wall's energy, and span 11% of the largest value. The methods agree on the sign of the mean barrier to one step of the wall, and span 6% of the largest value.", "frame": "The wall lies in the xy plane, with the domain A above it and B below, and a step moves it upwards, so that B grows. From the non-polar parent, A's cations are shifted against its anions towards +x, and B's towards −x, and at a 90° wall both towards +z as well. A row is a line of atoms along x.", "steps": [{"band": 1, "cations_in_the_rows_that_reverse": {"Ga": 9, "In": 3}, "barrier_upwards_and_downwards_eV": {"r²SCAN+rVV10": [3.271, 3.564], "r²SCAN": [3.256, 3.537], "PBEsol": [3.14, 3.398], "LDA": [3.288, 3.56], "HSE06": [3.287, 3.545]}}, {"band": 2, "cations_in_the_rows_that_reverse": {"Ga": 9, "In": 3}, "barrier_upwards_and_downwards_eV": {"r²SCAN+rVV10": [3.468, 3.394], "r²SCAN": [3.44, 3.367], "PBEsol": [3.323, 3.259], "LDA": [3.48, 3.414], "HSE06": [3.448, 3.379]}}, {"band": 3, "cations_in_the_rows_that_reverse": {"Ga": 9, "In": 3}, "barrier_upwards_and_downwards_eV": {"r²SCAN+rVV10": [3.354, 3.177], "r²SCAN": [3.326, 3.155], "PBEsol": [3.209, 3.063], "LDA": [3.361, 3.207], "HSE06": [3.339, 3.18]}}], "in_r²SCAN+rVV10": {"lattice_Å": {"a": 3.266, "c": 5.303}, "shift_between_the_domains_as_a_share_of_the_pure_host's": 1.017, "wall's_area_in_the_cell_Å2": 103.9, "pure_host's_wall_energy_mJ_per_m2": 343, "bonds_and_charges": {"about": "An ion's neighbours are the counter-ions within 1.27 times the mean of its three shortest bonds.", "in_a_single_domain": {"Ga": {"ions_by_number_of_neighbours": {"4": 81}, "shortest_mean_longest_bond_Å": [1.899, 1.958, 2.01], "least_and_most_Bader_charge": [1.65, 1.67]}, "N": {"least_and_most_Bader_charge": [-1.66, -1.6]}, "In": {"ions_by_number_of_neighbours": {"4": 27}, "shortest_mean_longest_bond_Å": [2.095, 2.125, 2.168], "least_and_most_Bader_charge": [1.56, 1.58]}}, "within_2.9_Å_of_the_walls": {"Ga": {"ions_by_number_of_neighbours": {"4": 36}, "shortest_mean_longest_bond_Å": [1.898, 1.951, 2.036], "least_and_most_Bader_charge": [1.65, 1.68]}, "N": {"least_and_most_Bader_charge": [-1.67, -1.62]}, "In": {"ions_by_number_of_neighbours": {"4": 12}, "shortest_mean_longest_bond_Å": [2.089, 2.128, 2.24], "least_and_most_Bader_charge": [1.56, 1.59]}}}}, "gap_on_the_k-mesh,_which_misses_Γ,_in_a_single_domain_and_with_the_walls_eV": {"r²SCAN+rVV10": [2.46, 2.49], "HSE06": [3.22, 3.25]}, "structure_in_r²SCAN+rVV10": {"about": "The atoms within 2.9 Å of the plane where the domains were joined, in Å.", "cell": [[10.606, 0.0, 0.0], [0.0, 9.799, 0.0], [-0.031, 1.612, 25.538]], "atoms": ["Ga -0.394 6.478 -1.869", "N 3.030 6.648 -1.866", "Ga -0.341 -0.019 -1.937", "N 2.784 -0.028 -1.894", "Ga -0.375 3.345 -1.893", "N 3.045 3.164 -1.975", "Ga 4.969 6.508 -1.864", "N 8.273 6.372 -1.956", "In 4.915 0.017 -1.845", "N 8.318 0.126 -1.973", "Ga 4.986 3.270 -1.902", "N 8.270 3.296 -1.926", "Ga 2.230 8.157 -0.998", "N 0.194 8.143 -0.974", "Ga 2.256 1.644 -1.093", "N 0.279 1.658 -1.190", "In 2.409 4.876 -0.920", "N 0.210 4.907 -0.892", "In 7.711 8.166 -0.993", "N 5.545 8.050 -0.892", "Ga 7.676 1.688 -1.024", "N 5.710 1.755 -0.958", "Ga 7.552 4.840 -1.025", "N 5.539 4.889 -0.996", "Ga 0.333 8.126 1.017", "N 2.303 8.060 0.932", "In 0.210 1.641 0.949", "N 2.380 1.749 0.836", "Ga 0.371 4.926 1.076", "N 2.343 4.900 1.205", "Ga 5.648 8.161 1.045", "N 7.602 8.276 1.120", "Ga 5.731 1.661 0.969", "N 7.766 1.646 0.964", "Ga 5.587 4.888 0.965", "N 7.560 4.759 0.913", "In 2.999 9.823 1.878", "N -0.346 9.670 1.997", "Ga 2.995 3.230 1.884", "N -0.361 3.396 1.976", "Ga 3.009 6.555 1.926", "N -0.200 6.536 1.949", "Ga 8.289 9.845 1.940", "N 5.130 9.841 1.891", "Ga 8.315 3.273 1.875", "N 4.944 3.242 1.761", "In 8.293 6.463 1.903", "N 4.990 6.532 1.905"]}, "run_times": ["r²SCAN+rVV10 relaxation of the unit cell, with starts or steps proposed by the learned potential PET-MAD, and its Berry phases (4 atoms): 25 s on 8 vCPUs (AMD EPYC).", "r²SCAN+rVV10 relaxations and elastic bands of a clean wall in the DFT code, with starts or steps proposed by the learned potential PET-MAD (36 atoms): 317 s on 8 vCPUs (AMD EPYC).", "r²SCAN+rVV10 single points, with a search for lower electronic states (36 atoms): 57 s on 8 vCPUs (AMD EPYC).", "r²SCAN+rVV10 relaxations of the alloy's two single domains, in the DFT code, with starts or steps proposed by the learned potential PET-MAD (216 atoms): 226 s on 16 vCPUs (AMD EPYC).", "r²SCAN+rVV10 relaxations of the alloy with the wall at one place, in the DFT code, with starts or steps proposed by the learned potential PET-MAD, 5 runs (216 atoms): 156 to 262 s each on 16 vCPUs (AMD EPYC).", "r²SCAN+rVV10 elastic bands of one step of the wall, in the DFT code, with starts or steps proposed by the learned potential PET-MAD, 3 runs (216 atoms): 1,061 to 5,337 s each on 16 vCPUs (AMD EPYC, Intel Xeon).", "r²SCAN+rVV10 single points, with a search for lower electronic states (216 atoms): 790 s on 16 vCPUs (AMD EPYC).", "r²SCAN relaxation of the unit cell, with starts or steps proposed by the learned potential PET-MAD, and its Berry phases (4 atoms): 25 s on 8 vCPUs (AMD EPYC).", "r²SCAN single points, with a search for lower electronic states (216 atoms): 746 s on 16 vCPUs (Intel Xeon).", "PBEsol relaxation of the unit cell, with starts or steps proposed by the learned potential PET-MAD, and its Berry phases (4 atoms): 22 s on 8 vCPUs (AMD EPYC).", "PBEsol single points, with a search for lower electronic states (216 atoms): 783 s on 16 vCPUs (AMD EPYC).", "LDA relaxation of the unit cell, with starts or steps proposed by the learned potential PET-MAD, and its Berry phases (4 atoms): 28 s on 8 vCPUs (AMD EPYC).", "LDA single points, with a search for lower electronic states (216 atoms): 646 s on 16 vCPUs (Intel Xeon).", "HSE06 relaxation of the unit cell, with starts or steps proposed by the learned potential PET-MAD (4 atoms): 28 s on 8 vCPUs (AMD EPYC).", "HSE06 single points, with a search for lower electronic states (216 atoms): 12,700 s on 32 vCPUs (Intel Xeon)."]}